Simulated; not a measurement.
{"formula": "Ba3Zr2TiO9", "space_group": "P-3m1", "property": "Seebeck coefficient against doping and temperature", "of": {"carriers": "electrons"}, "method": {"name": "Boltzmann equation at a constant relaxation time, on r²SCAN's bands with spin–orbit coupling", "program": "The DFT code and BoltzTraP2 26.3.1", "known_error": "In our only tests with gaps over 1 eV in r²SCAN, on three oxides and TiCoSb, whose gaps reach 2.2 eV, it fell short of all 14 measured coefficients, typically by a third."}, "notes": ["BoltzTraP2 interpolated the bands from 194 k-points that symmetry leaves distinct, and misses further points near the edges by about 2 meV.", "Each mass is that of one parabolic band with as many electrons and the same conductivity or Seebeck coefficient.", "The values without an axis are for grains of all orientations side by side.", "While one sign of carrier conducts, the coefficient depends on how the relaxation time changes with energy, and not on its length. The second set of values has scattering in proportion to the density of states, which in doped crystals missed measurements by more, nearly always falling short, and sometimes had the wrong sign.", "Doping only moves the Fermi level in the static crystal's bands, which is crude at 10²¹ per cm³. Phonon drag and polarons are left out, and whether the crystal can be so doped or so heated isn't calculated.", "The remaining notes are on the crystal's structure and ground state.", "In a wide-gap oxide of Ti, V, Nb, Ta, Mo or W, the gap in r²SCAN is typically 0 to 15% below the measured edge of absorption, by our tests."], "caution": "Some of these results are doubtful; see the notes after them.", "structure": {"cell": {"a": 5.841, "c": 7.16}, "sites": [["Ba", "1a", 0, 0, 0], ["Ba", "2d", "1/3", "2/3", 0.3361], ["Zr", "2d", "1/3", "2/3", 0.8273], ["Ti", "1b", 0, 0, 0.5], ["O", "3e", 0.5, 0, 0], ["O", "6i", 0.1612, 0.8388, 0.6597]], "relaxed_in": "r²SCAN", "starting_structure": "a calculated one from the Alexandria database"}, "values": {"net_doping_per_cm3": [1e+18, 1e+19, 1e+20, 1e+21], "seebeck_coefficient_microvolt_per_K": {"300 K": [-606, -409, -223, -87], "600 K": [-712, -514, -319, -142], "900 K": [-760, -562, -365, -174]}, "seebeck_coefficient_with_scattering_by_density_of_states_microvolt_per_K": {"300 K": [-524, -328, -152, -47], "600 K": [-637, -440, -248, -96], "900 K": [-700, -502, -306, -131]}, "seebeck_coefficient_by_axis_microvolt_per_K": {"a": {"300 K": [-607, -410, -224, -87], "600 K": [-713, -515, -320, -143], "900 K": [-763, -565, -368, -178]}, "c": {"300 K": [-604, -407, -220, -85], "600 K": [-708, -510, -315, -138], "900 K": [-754, -555, -358, -166]}}, "conductivity_over_relaxation_time_1e18_per_ohm_m_s": {"300 K": [0.034, 0.34, 3.4, 31], "600 K": [0.031, 0.31, 3.1, 29], "900 K": [0.029, 0.29, 2.8, 27]}, "conductivity_over_relaxation_time_by_axis_1e18_per_ohm_m_s": {"a": {"300 K": [0.034, 0.34, 3.4, 32], "600 K": [0.032, 0.32, 3.2, 30], "900 K": [0.029, 0.29, 2.9, 28]}, "c": {"300 K": [0.033, 0.33, 3.3, 29], "600 K": [0.03, 0.3, 3.0, 27], "900 K": [0.027, 0.27, 2.7, 24]}}, "fermi_level_above_the_conduction_band_bottom_eV": {"300 K": [-0.11, -0.05, 0.02, 0.14], "600 K": [-0.29, -0.17, -0.04, 0.12], "900 K": [-0.49, -0.31, -0.13, 0.08]}, "conductivity_mass_in_electron_masses": {"300 K": [0.83, 0.83, 0.84, 0.91], "600 K": [0.9, 0.9, 0.9, 0.97], "900 K": [0.99, 0.99, 0.99, 1.1]}, "seebeck_mass_in_electron_masses": {"300 K": [2.4, 2.4, 2.5, 3.0], "600 K": [2.7, 2.7, 2.7, 2.8], "900 K": [2.6, 2.6, 2.6, 2.5]}, "highest_power_factor_over_relaxation_time_1e10_W_per_m_K2_s": {"300 K": 24, "600 K": 59, "900 K": 81}, "doping_at_that_power_factor_per_cm3": {"300 K": 7e+20, "600 K": 9e+20, "900 K": 1e+21}, "seebeck_coefficient_at_that_power_factor_microvolt_per_K": {"300 K": -101, "600 K": -150, "900 K": -174}, "gap_of_these_bands_eV": 2.98}, "ground_state": {"method": "r²SCAN", "program": "dft", "energy_above_hull_meV_per_atom": 3, "magnetic_order": "none"}, "notes_on_the_results": {"notes": ["The bands have a gap of 2.98 eV, against a gap of 3.00 eV without spin–orbit coupling.", "Within 0.3 eV of their bottom, the conduction bands have minima at Γ (one valley, shared by 2 bands) and at Γ (one valley, 0.04 eV higher).", "The highest power factor is sought among the dopings of 10¹⁷ to 10²¹ per cm³ that give the coefficient the carriers' own sign, and leave the Fermi level within 0.5 eV of the gap. At 900 K it is still rising at one of those limits."]}, "run_times": {"this_property": ["r²SCAN+SOC single point with band energies, 3 runs (15 atoms, 4×4×4 k-mesh): from 12 s (bands at 22 k-points) to 55 s (bands at 181 k-points) on 16 vCPUs (AMD EPYC), summing to 83 s.", "BoltzTraP2, band interpolation and Boltzmann transport (15 atoms, 15 bands, 194 irreducible k-points): 8 s on 4 vCPUs (AMD EPYC).", "BoltzTraP2, band interpolation and search for valleys (15 atoms, 15 bands, 194 irreducible k-points): 4 s on 4 vCPUs (AMD EPYC).", "Together these used 23 vCPU-minutes."]}}